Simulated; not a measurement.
{"material": "amorphous SiO₂/largely crystalline HfO₂ with an oxide layer of 50% Ho and 50% Lu", "family": "dipole layers between amorphous silica and largely crystalline hafnia", "design": {"dopant": "Lu", "codopant": "Ho", "share": 50}, "added_cations_1e14_per_cm2": {"Ho": 3.63, "Lu": 3.63}, "method": "Learned potentials made this structure. NEP89 quenched the two films, and PET-MAD relaxed them, and then, with every mass set to 25 u, melted the middle of the stack at 5000 K, held it at 3200 K for 4.5 ps, cooled it to 1400 K in 9 ps and then to 100 K, and relaxed it. r²SCAN in our DFT code at 500 eV (PAW, Γ point, dipole correction) then relaxed it for up to 12 steps, towards 0.12 eV/Å. Atoms tagged 0 stayed where the potentials put them, and those tagged 2 moved as one body. The undoped stacks' and crystalline oxides' values were calculated beforehand in our DFT code, with the same PAW files. A threshold shift is the vacuum step of a blank, which is the same stack with a layer of HfO₂, less this stack's. The learned potential is poor for open 4f shells, so it melted Y in place of Ho, and only the DFT relaxation tells the two apart. There Ho is trivalent, with its 4f electrons held in the core, so their levels are left out of the gap.", "check_against_measurements": "This method missed its check: for six elements, differences between mean shifts were 0.32 V off, where 0.25 was allowed and predicting no change gives 0.44. That supports a large change's direction, and not its size. The other quantities are unchecked. No measured shift was compared for Ho. No measured shift was compared for Lu.", "limits": "There is no silicon channel, gate metal or fixed charge, and the layer was put at the interface by hand. The potentials have no explicit long-range electrostatics. PET-MAD's energies favour large dipoles more than r²SCAN's do, so it probably exaggerates differences between layers. The slab's free faces can set its gap. The melt's height is fixed by an assumed volume for each oxide, which the added thickness mostly repeats.", "note": "This is one small glass. Its step scatters from glass to glass by 0.6 to 1.2 V, depending on the layer, so only the mean of many is a prediction. A state's shares are as our DFT code divides it among the atoms, and another division would give other shares.", "caution": "Some of these results are doubtful; see the notes after them.", "zero_of_the_shifts": "The blank only adds HfO₂ to HfO₂, which should shift nothing, yet its vacuum step lies 0.26 ± 0.05 V from that of the stack with no layer, for an unknown cause. So the zero of these shifts is unsure by about that much, and those from the blank were mostly more negative than the measured ones. This layer's mean shift is negative from the blank and positive from the stack with no layer, so the calculation doesn't show which way it moves a threshold.", "threshold_shift_of_all_cells_V": {"mean": -0.219, "standard_error": 0.072, "cells": 128, "mean_from_the_stack_with_no_layer": 0.046}, "r2SCAN": {"vacuum_step_hafnia_less_silica_eV": -0.927, "slab_gap_eV": 4.298, "highest_filled_state_shares": {"O": 0.95, "Si": 0.0, "Hf": 0.04, "Ho": 0.0, "Lu": 0.0}, "lowest_empty_state_shares": {"O": 0.6, "Si": 0.02, "Hf": 0.22, "Ho": 0.1, "Lu": 0.07}, "threshold_shift_V": -0.127, "largest_force_left_eV_per_angstrom": 0.116, "dopants": {"Ho": {"effective_coordination_number": 6.14, "oxygen_bond_angstrom": 2.289, "share_of_its_oxygens_on_Si": 0.27, "share_of_its_oxygens_on_Hf": 0.73}, "Lu": {"effective_coordination_number": 5.45, "oxygen_bond_angstrom": 2.22, "share_of_its_oxygens_on_Si": 0.5, "share_of_its_oxygens_on_Hf": 0.55}}, "Si_O_Si_bridges": 40, "oxygens_on_one_Si": 16, "O_O_bonds": 0}, "structure_from_the_learned_potentials": {"cell_angstrom": [10.5, 10.5, 29.0], "elements": "O Si O O O Si Si Si Si O O Si O O Si O O Si O O O Si O O O O O Si Si Si O O O O O Si O Si O Si O O O Si Si O O O Si Si O O Si O Si O O O O O O Si O O Si O O O O O O Si Hf O O Hf O Hf O Hf O O Hf O Hf O O O O O Hf Hf Hf O O Hf O O O Hf O Hf O Hf O O O O Hf Hf Hf Hf O Hf O O O Hf O O O O O Hf O Hf O O O O Hf O O O O Hf O O O O O Hf O O Ho Ho O Lu Ho Lu Ho O O O O Lu O O Lu O O O O O", "tags": "00010110100001111010110111100011010001011100000110011110100001100101011122221121112222111111222122112222111122111222211221212211111221112122221111111111111111111111", "positions_angstrom": [[9.705, 2.914, 5.177], [5.353, 4.503, 6.588], [2.316, 9.972, 5.702], [6.106, 3.459, 10.494], [0.91, 6.389, 7.518], [8.973, 6.068, 11.765], [4.985, 5.217, 15.139], [0.956, 6.766, 5.919], [2.291, 7.354, 11.368], [6.154, 0.969, 7.784], [7.594, 1.298, 5.615], [10.492, 2.656, 8.328], [0.578, 3.699, 7.232], [7.442, 8.553, 10.024], [4.769, 2.542, 10.944], [1.611, 7.306, 9.896], [2.341, 10.222, 10.126], [9.18, 1.547, 5.954], [5.402, 10.072, 9.968], [6.654, 5.392, 6.209], [1.116, 3.542, 11.571], [9.415, 0.346, 11.448], [1.204, 1.643, 8.706], [9.678, 9.882, 12.717], [7.646, 6.618, 12.463], [4.812, 1.381, 12.076], [9.103, 4.439, 11.898], [7.882, 5.614, 7.214], [3.874, 9.891, 6.239], [2.011, 6.292, 8.704], [10.097, 6.532, 12.898], [6.45, 6.109, 9.952], [5.508, 2.968, 6.071], [2.198, 5.814, 11.97], [10.183, 0.298, 5.604], [0.75, 9.684, 6.168], [4.953, 0.424, 5.536], [7.715, 7.087, 9.493], [9.308, 1.839, 7.552], [2.323, 4.463, 11.05], [10.235, 10.441, 10.119], [3.71, 3.72, 11.338], [0.666, 5.363, 5.095], [6.073, 1.426, 6.218], [3.725, 6.947, 6.401], [9.153, 5.271, 6.37], [5.13, 4.514, 8.209], [2.19, 4.858, 9.469], [10.059, 3.281, 11.248], [10.303, 4.247, 5.911], [4.221, 5.457, 5.944], [9.869, 3.331, 9.65], [1.091, 0.061, 9.188], [7.822, 0.394, 11.048], [6.307, 4.577, 9.337], [3.804, 10.355, 7.803], [9.706, 1.874, 11.907], [2.442, 7.147, 5.465], [4.506, 8.368, 6.164], [0.769, 9.697, 7.801], [0.193, 8.203, 5.702], [6.748, 9.727, 10.861], [6.128, 9.297, 12.287], [7.91, 7.113, 7.865], [4.909, 0.551, 8.753], [8.888, 7.972, 14.972], [7.689, 4.542, 8.435], [4.33, 1.848, 9.524], [3.37, 6.848, 7.997], [4.849, 3.664, 15.4], [9.083, 6.547, 10.228], [0.923, 2.752, 16.433], [0.909, 6.61, 23.466], [0.9, 2.607, 21.898], [0.908, 5.133, 22.082], [4.407, 1.356, 23.478], [9.452, 1.67, 18.99], [2.89, 0.139, 17.818], [2.658, 5.459, 23.898], [0.724, 2.488, 19.71], [1.871, 1.524, 16.814], [3.913, 8.801, 17.802], [6.156, 4.019, 22.372], [6.159, 0.207, 23.905], [0.905, 1.352, 23.478], [7.905, 10.386, 22.084], [6.065, 3.631, 20.177], [2.503, 3.832, 20.179], [2.694, 8.902, 20.197], [1.549, 3.63, 15.233], [0.031, 8.344, 13.669], [4.183, 2.532, 19.772], [7.907, 6.608, 23.469], [4.403, 7.856, 21.891], [0.907, 10.388, 22.077], [9.702, 5.713, 17.743], [2.655, 2.649, 23.852], [7.902, 2.609, 21.892], [9.338, 7.568, 18.214], [1.675, 5.611, 14.986], [6.159, 7.899, 23.846], [7.906, 1.357, 23.476], [4.408, 10.384, 22.089], [2.657, 4.017, 22.376], [10.253, 5.523, 15.778], [5.992, 9.335, 20.307], [2.368, 1.325, 19.544], [8.192, 4.779, 18.722], [6.156, 9.27, 22.374], [9.656, 9.273, 22.362], [8.381, 1.23, 16.985], [2.648, 5.152, 18.528], [4.663, 1.073, 18.559], [4.407, 6.603, 23.473], [2.65, 7.902, 23.843], [9.649, 2.653, 23.854], [7.902, 7.858, 21.883], [0.85, 8.294, 19.452], [4.137, 6.226, 19.301], [9.658, 5.464, 23.896], [4.406, 5.132, 22.083], [7.111, 2.417, 17.933], [9.657, 7.904, 23.833], [4.524, 8.184, 19.594], [4.403, 2.605, 21.893], [2.655, 9.27, 22.368], [4.214, 3.751, 18.15], [0.894, 3.692, 17.898], [0.956, 6.27, 18.957], [6.075, 8.515, 15.308], [7.53, 8.073, 16.58], [9.658, 0.209, 23.894], [6.157, 5.457, 23.897], [7.834, 6.043, 16.583], [9.812, 3.828, 20.341], [8.027, 3.051, 19.71], [2.652, 0.207, 23.897], [6.461, 7.544, 18.426], [7.906, 5.136, 22.081], [0.909, 7.858, 21.88], [6.154, 2.65, 23.847], [9.655, 4.021, 22.377], [2.452, 5.937, 16.696], [1.268, 9.445, 17.954], [3.732, 8.033, 15.737], [5.452, 7.216, 12.849], [9.89, 2.268, 16.183], [3.691, 9.898, 11.681], [7.927, 8.778, 19.584], [8.416, 5.892, 14.544], [6.062, 5.371, 18.241], [9.86, 9.281, 20.289], [4.181, 0.29, 15.973], [3.76, 6.019, 14.308], [1.55, 8.465, 12.255], [5.23, 2.06, 16.668], [6.278, 5.57, 14.222], [4.026, 9.031, 13.725], [5.596, 10.385, 14.355], [5.056, 6.137, 16.479], [6.941, 1.133, 15.586], [8.031, 9.821, 17.529], [3.878, 7.713, 11.307], [1.481, 7.711, 14.888]]}, "structure_after_r2SCAN": {"cell_angstrom": [10.5, 10.5, 29.0], "elements": "O Si O O O Si Si Si Si O O Si O O Si O O Si O O O Si O O O O O Si Si Si O O O O O Si O Si O Si O O O Si Si O O O Si Si O O Si O Si O O O O O O Si O O Si O O O O O O Si Hf O O Hf O Hf O Hf O O Hf O Hf O O O O O Hf Hf Hf O O Hf O O O Hf O Hf O Hf O O O O Hf Hf Hf Hf O Hf O O O Hf O O O O O Hf O Hf O O O O Hf O O O O Hf O O O O O Hf O O Ho Ho O Lu Ho Lu Ho O O O O Lu O O Lu O O O O O", "tags": "00010110100001111010110111100011010001011100000110011110100001100101011122221121112222111111222122112222111122111222211221212211111221112122221111111111111111111111", "positions_angstrom": [[9.705, 2.914, 5.177], [5.353, 4.503, 6.588], [2.316, 9.972, 5.702], [6.104, 3.499, 10.501], [0.91, 6.389, 7.518], [9.037, 6.199, 11.739], [4.939, 5.428, 14.97], [0.956, 6.766, 5.919], [2.328, 7.395, 11.343], [6.154, 0.969, 7.784], [7.594, 1.298, 5.615], [10.492, 2.656, 8.328], [0.578, 3.699, 7.232], [7.473, 8.602, 9.988], [4.782, 2.577, 10.946], [1.629, 7.316, 9.885], [2.312, 10.224, 10.08], [9.18, 1.547, 5.954], [5.391, 10.057, 9.941], [6.654, 5.392, 6.209], [1.101, 3.587, 11.567], [9.362, 0.477, 11.368], [1.204, 1.643, 8.706], [9.643, 10.03, 12.631], [7.724, 6.812, 12.407], [4.843, 1.426, 12.092], [9.128, 4.57, 11.868], [7.882, 5.614, 7.214], [3.874, 9.891, 6.239], [2.011, 6.292, 8.704], [10.178, 6.656, 12.862], [6.475, 6.136, 9.943], [5.508, 2.968, 6.071], [2.206, 5.855, 11.964], [10.183, 0.298, 5.604], [0.75, 9.684, 6.168], [4.953, 0.424, 5.536], [7.734, 7.122, 9.487], [9.308, 1.839, 7.552], [2.323, 4.489, 11.054], [10.19, 10.529, 10.067], [3.695, 3.722, 11.338], [0.666, 5.363, 5.095], [6.073, 1.426, 6.218], [3.725, 6.947, 6.401], [9.153, 5.271, 6.37], [5.13, 4.514, 8.209], [2.191, 4.864, 9.47], [10.04, 3.382, 11.225], [10.303, 4.247, 5.911], [4.221, 5.457, 5.944], [9.88, 3.387, 9.622], [1.061, 0.073, 9.168], [7.788, 0.507, 10.913], [6.312, 4.606, 9.334], [3.804, 10.355, 7.803], [9.622, 1.992, 11.874], [2.442, 7.147, 5.465], [4.506, 8.368, 6.164], [0.769, 9.697, 7.801], [0.193, 8.203, 5.702], [6.771, 9.786, 10.799], [6.193, 9.413, 12.242], [7.91, 7.113, 7.865], [4.909, 0.551, 8.753], [8.882, 8.193, 14.83], [7.689, 4.542, 8.435], [4.343, 1.842, 9.546], [3.37, 6.848, 7.997], [4.693, 3.882, 15.154], [9.131, 6.617, 10.184], [0.875, 3.07, 16.211], [0.886, 7.038, 23.207], [0.878, 3.036, 21.639], [0.886, 5.561, 21.824], [4.384, 1.784, 23.22], [9.421, 2.028, 18.76], [2.864, 0.469, 17.604], [2.636, 5.888, 23.64], [0.694, 2.855, 19.473], [1.839, 1.857, 16.595], [3.9, 9.131, 17.575], [6.134, 4.448, 22.113], [6.136, 0.636, 23.646], [0.883, 1.781, 23.219], [7.882, 10.815, 21.825], [6.04, 4.03, 19.931], [2.477, 4.205, 19.93], [2.672, 9.317, 19.93], [1.461, 3.922, 14.973], [0.024, 8.528, 13.584], [4.146, 2.888, 19.542], [7.885, 7.037, 23.21], [4.381, 8.285, 21.632], [0.884, 10.816, 21.818], [9.727, 6.026, 17.622], [2.633, 3.078, 23.594], [7.88, 3.038, 21.634], [9.328, 7.881, 18.076], [1.643, 5.881, 14.739], [6.137, 8.327, 23.587], [7.884, 1.786, 23.218], [4.385, 10.812, 21.831], [2.634, 4.446, 22.118], [10.26, 5.819, 15.67], [5.98, 9.734, 20.055], [2.333, 1.701, 19.302], [8.155, 5.137, 18.539], [6.134, 9.699, 22.115], [9.633, 9.702, 22.104], [8.351, 1.546, 16.788], [2.668, 5.504, 18.288], [4.64, 1.399, 18.376], [4.385, 7.032, 23.215], [2.628, 8.33, 23.585], [9.627, 3.082, 23.596], [7.88, 8.287, 21.625], [0.812, 8.658, 19.216], [4.126, 6.589, 19.07], [9.635, 5.892, 23.638], [4.384, 5.561, 21.824], [7.09, 2.768, 17.705], [9.635, 8.333, 23.575], [4.515, 8.553, 19.367], [4.381, 3.034, 21.634], [2.633, 9.698, 22.11], [4.218, 4.086, 17.921], [0.851, 4.026, 17.658], [0.988, 6.625, 18.73], [6.052, 8.727, 15.108], [7.517, 8.372, 16.389], [9.636, 0.638, 23.635], [6.135, 5.886, 23.638], [7.801, 6.348, 16.454], [9.798, 4.219, 20.078], [7.998, 3.409, 19.476], [2.63, 0.636, 23.638], [6.441, 7.879, 18.24], [7.884, 5.565, 21.822], [0.887, 8.287, 21.621], [6.131, 3.078, 23.589], [9.632, 4.45, 22.119], [2.469, 6.198, 16.438], [1.24, 9.764, 17.692], [3.707, 8.236, 15.6], [5.512, 7.423, 12.86], [9.849, 2.564, 15.952], [3.664, 9.945, 11.618], [7.911, 9.143, 19.359], [8.413, 6.064, 14.473], [6.053, 5.719, 18.068], [9.843, 9.698, 20.034], [4.151, 0.619, 15.799], [3.783, 6.299, 14.121], [1.58, 8.536, 12.182], [5.214, 2.377, 16.489], [6.283, 5.711, 14.103], [3.994, 9.239, 13.632], [5.531, 10.679, 14.183], [5.035, 6.364, 16.298], [6.91, 1.421, 15.397], [8.023, 10.133, 17.317], [3.915, 7.757, 11.294], [1.485, 7.985, 14.793]]}, "notes_on_the_results": {"known_limit": "Where our DFT code holds a lanthanide's 4f shell in the core, it uses pslibrary's PAW files with an added f projector. That projector was set by agreement with VASP, so a repeat in VASP isn't wholly independent. "}, "run_times": ["melt and quench of 2 cells with the learned potential PET-MAD, 64 runs (164 atoms): 3,390 to 8,119 s each on 4 vCPUs (AMD EPYC).", "r²SCAN relaxation in our DFT code, 128 runs (164 atoms): 139 to 1,400 s each on 16 vCPUs (AMD EPYC, Intel Xeon).", "HSE06 single point in our DFT code, 4 runs (164 atoms): 642 to 1,086 s each on 16 vCPUs (AMD EPYC, Intel Xeon)."]}